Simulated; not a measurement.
{"formula": "Ba2CuMgSb2F14", "space_group": "P-1", "property": "magnetic ground state among collinear orders", "method": {"name": "r²SCAN+U (U = 3 eV on Cu)", "program": "dft", "known_error": "It can choose the wrong order, or give one to a crystal that really has none, and on three antiferromagnets of divalent Cu in our tests, r²SCAN with a U made the strongest coupling 1.3 to 1.9 times the measured one. Its competing phases and elements may have used any of our builds. Put on one zero, their energies agreed within 0.13 meV per atom in nine of ten, but about one magnetic run in fifty ended in another state."}, "notes": ["The moments are spins alone, and a site's is that within a sphere whose radius is about 0.4 of its atom's shortest bond.", "A label such as Cu1 counts that element's sites, in the structure's order.", "The values with spin–orbit coupling rest on a further run, with no atom moved and the spins started along c. All the others leave it out.", "In our tests on five chlorides and bromides, the gap in r²SCAN with a U was up to 1.5 eV too narrow. We have tested no fluoride, whose gap may be several eV too narrow."], "caution": "Some of these results are doubtful; see the notes after them.", "values": {"magnetic_order": "ferromagnetic", "kind_of_order_is_decided_in_this_method": false, "net_moment_μB_per_formula_unit": 1.0, "magnetisation_T": 0.038, "site_moments_μB": {"Cu1": 0.8, "Cu2": 0.78, "F3": 0.04, "F5": 0.05, "F7": 0.05, "F11": 0.05}, "with_spin_orbit": {"sizes_of_spin_moments_μB": {"Cu": 0.79}, "net_spin_moment_μB_per_formula_unit": 1.0}, "without_it_on_the_same_k_points": {"sizes_of_spin_moments_μB": {"Cu": 0.79}, "net_spin_moment_μB_per_formula_unit": 1.0}}, "structure": {"cell": {"a": 5.115, "b": 7.589, "c": 16.432, "alpha": 88.7, "beta": 88.82, "gamma": 72.03}, "sites": [["Ba", "2i", 0.2538, 0.3377, 0.1225], ["Ba", "2i", 0.3614, 0.3542, 0.6299], ["Cu", "1a", 0, 0, 0], ["Cu", "1b", 0, 0, 0.5], ["Mg", "2i", 0.0403, 0.002, 0.771], ["Sb", "2i", 0.3774, 0.2124, 0.3681], ["Sb", "2i", 0.4321, 0.2529, 0.8764], ["F", "2i", 0.0719, 0.2085, 0.2529], ["F", "2i", 0.093, 0.2773, 0.9492], ["F", "2i", 0.0835, 0.0445, 0.1114], ["F", "2i", 0.1808, 0.4897, 0.3908], ["F", "2i", 0.2159, 0.8967, 0.4106], ["F", "2i", 0.1437, 0.3562, 0.7916], ["F", "2i", 0.2201, 0.1693, 0.511], ["F", "2i", 0.295, 0.796, 0.2442], ["F", "2i", 0.2679, 0.0247, 0.6786], ["F", "2i", 0.3637, 1.0095, 0.8353], ["F", "2i", 0.3726, 0.8588, 0.9852], ["F", "2i", 0.3027, 0.5451, 0.903], ["F", "2i", 0.3193, 0.7208, 0.5761], ["F", "2i", 0.5037, 0.3356, 0.2696]], "relaxed_in": "r²SCAN+U (U = 3 eV on Cu)", "starting_structure": "a calculated one from the Materials Project"}, "ground_state": {"method": "r²SCAN+U", "program": "dft", "energy_above_hull_meV_per_atom": 78}, "notes_on_the_results": {"notes": ["The lowest orders that were compared lie within 1 meV per magnetic atom of each other, so in this method the crystal would order only below about 10 K, if at all, unless other pairs of spins couple more strongly.", "The crystal's relaxation moved far from the starting structure.", "The magnetic order is undecided, since the lowest states are too close to rank with confidence. One of them has opposed spins and no net moment, and the values are for another.", "This is the lowest state found from 15 collinear starts. With the full k-points, and relaxed only where that promised a gain, the best other state, in which the share of pairs that are opposed is none of Cu1–Cu1 at 5.11 Å and all of Cu2–Cu2 at 5.11 Å, lies within 0.1 meV per Cu of it.", "The electrons with a U may settle in several states, and this is the lowest that a search found in this cell."]}}